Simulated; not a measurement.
{"formula": "RbNa2CrO4", "space_group": "I-42m", "property": "effective masses", "method": {"name": "r²SCAN+U without spin–orbit coupling or phonons, as the bare bands' conductivity masses, averaged over each edge's carriers at 300 K", "program": "The DFT code and BoltzTraP2 26.3.1"}, "notes": ["A carrier's mass is the harmonic mean over directions.", "The distance to the next band is the least at one k-point, among the states within 0.1 eV of the edge.", "The moments are held in their order, which a real crystal may have lost at 300 K. Another order, even of nearly the same energy, can halve or double a heavy mass.", "Values are capped at 50 mₑ. A heavier mass is only rough, and the interpolation's noise can make it far too light.", "These masses can depend strongly on the U, and with the same U two codes differed by a quarter in one of our tests. Real carriers in such a crystal may hop as small polarons, which are left out.", "The remaining notes are on the crystal's structure and ground state.", "r²SCAN+U can choose the wrong magnetic order, or give one to a crystal that really has none."], "caution": "Some of these results are doubtful; see the notes after them.", "structure": {"cell": {"a": 5.781, "c": 7.431}, "sites": [["Rb", "2a", 0, 0, 0], ["Na", "4d", 0, 0.5, 0.25], ["Cr", "2b", 0, 0, 0.5], ["O", "8i", 0.1685, 0.1685, 0.3647]], "relaxed_in": "r²SCAN+U (U = 1 eV on Cr)", "starting_structure": "a calculated one, made by putting other elements into a structure from the Materials Project or the Crystallography Open Database and relaxing it with the learned potential PET-OMat"}, "values": {"electron_mass_mₑ": 5.1, "electron_masses_by_direction_mₑ": {"in the ab plane": 4.5, "along c": 7.1}, "electron_density_of_states_mass_mₑ": 4.1, "effective_density_of_conduction_states_at_300_K_per_cm3": 2.1e+20, "distance_to_the_next_conduction_band_of_its_spin_eV": 0.83, "hole_mass_mₑ": 8.1, "hole_masses_by_direction_mₑ": {"in the ab plane": 5.4, "along c": "over 50"}, "hole_density_of_states_mass_mₑ": 8.6, "effective_density_of_valence_states_at_300_K_per_cm3": 6.4e+20, "distance_to_the_next_valence_band_of_its_spin_eV": 2.37}, "ground_state": {"method": "r²SCAN+U", "program": "dft", "energy_above_hull_meV_per_atom": 6, "magnetic_order": "antiferromagnetic"}, "notes_on_the_results": {"notes": ["Holes: 5.39 mₑ in the ab plane and 1800 along c, with a harmonic mean of 8.07. Their density-of-states mass, with all bands and valleys, is 8.62 mₑ. At the edge's own wavevector, the next band of its spin lies 2.53 eV lower. Among the states within 0.1 eV of the edge, that vertical distance falls to about 2.37 eV.", "The gap of these bands, 0.65 eV, is well under HSE06's, 2.44, but HSE06 can overstate the gaps of such compounds, so either may be the nearer.", "The magnetic cell is twice as large as the crystal's primitive cell. That folds the bands, so the next band can be the same one, brought from another wavevector.", "The remaining notes are on the crystal's structure and ground state.", "In our tests on oxides of tetravalent or pentavalent Cr, so narrow a gap in r²SCAN with a U was typically a quarter of HSE06's. So it may be several times too narrow, though the only one that we could set against measurement was too wide."], "on_the_method": {"known_error": "We have no test on magnets or on bands as narrow as its electrons' and holes', whose masses depend strongly on the functional and the U, and whose real carriers often hop as small polarons."}}, "run_times": {"this_property": ["r²SCAN+U single point with band energies, 4 runs (16 atoms, 150 k-points, spin-polarised): from 10 s (bands at 30 k-points) to 68 s (bands at 320 k-points) on 16 vCPUs, summing to 2.5 min.", "BoltzTraP2, band interpolation and Boltzmann transport (16 atoms, 4 bands, 142 irreducible k-points): 3 s on 4 vCPUs (AMD EPYC).", "Together these used 40 vCPU-minutes."]}}